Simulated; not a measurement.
{"formula": "GdPd3", "space_group": "Pm-3m", "property": "relaxed structure and ground state", "method": {"name": "optB88-vdW", "program": "VASP 6.6.1", "in_general": "The crystal is relaxed with density functional theory in VASP, a plane-wave PAW code, using optB88-vdW, a nonlocal van der Waals functional, with spin. DFT starts from a learned potential's guess (PET-MAD or PET-OMat) where that lies near the starting structure, and from the starting structure too where the guess goes far. A few collinear magnetic orders are tried wherever a moment survives, and the relaxation keeps the starting symmetry unless such an order lowers it. All this is at 0 K, for perfectly ordered crystals, without zero-point energy, spin–orbit coupling or a Hubbard U. VASP gives the energies, forces and stresses, and our own optimiser moves the atoms and the cell, with the stress corrected for the finite cutoff."}, "caution": "Some of these results are doubtful; see the notes after them.", "structure": {"cell": {"a": 4.139}, "sites": [["Gd", "1a", 0, 0, 0], ["Pd", "3c", 0, 0.5, 0.5]], "relaxed_in": "optB88-vdW", "starting_structure": "a measured one from the Crystallography Open Database", "before_relaxation": {"space_group": "Pm-3m", "cell": {"a": 4.08}, "sites": [["Gd", "1a", 0, 0, 0], ["Pd", "3c", 0, 0.5, 0.5]]}}, "values": {"volume_Å3_per_atom": 17.72, "density_g_per_cm3": 11.16, "formation_energy_eV_per_atom": -0.889, "band_gap_eV": 0.0, "magnetic_order": "antiferromagnetic", "net_spin_moment_μB_per_formula_unit": 0.0, "largest_atomic_spin_moment_μB": 6.93}, "measured": ["Measured at an unlisted temperature: a = 4.080 Å (Pramana, Journal of Physics 22, 329, 1984; COD 1522422). The relaxed volume is 4.4% larger."], "notes_on_the_results": {"notes": ["Relaxed GdPd₃: space group Pm-3m, 4 atoms in the primitive cell, 17.72 Å³ per atom, 11.16 g/cm³", "Neighbours: Gd has 12 Pd at 2.93 Å [cuboctahedron]. Pd has 4 Gd at 2.93 Å and 8 Pd at 2.93 Å [cuboctahedron].", "Formation energy: −0.889 eV per atom, from hcp Gd (space group P6_3/mmc, antiferromagnetic in optB88-vdW, unlike the real metal) and fcc Pd (space group Fm-3m, ferromagnetic in optB88-vdW, unlike the real metal).", "Magnetism: undecided, since the lowest states are too close to rank with confidence. One has a net moment of 7.1 μB per formula unit, and the results here are for another, which is antiferromagnetic, with no net moment. Spins are opposed in all of the Gd–Gd pairs at 4.14 Å and in none at 5.85 Å. The spins form alternating (111) layers, 2.4 Å apart. The moments within atomic spheres, whose radii are about 0.4 of each atom's shortest bond and so grow with it, are Gd ±6.93 μB.", "This is the lowest state found from four collinear starts. On the structure relaxed from parallel spins, rougher runs with fewer k-points give the states these energies in meV per Gd, by the share of Gd–Gd pairs that are opposed: this order (all at 4.14 Å), −1.2; 2/3 at 4.14 Å, −0.7; parallel, 0; 1/3 at 4.14 Å, +1.4. With the full k-points, and relaxed only where that promised a gain, this state lies 2.7 meV per Gd below parallel spins. Relaxing this order promised next to no gain, so its structure is the one to which the parallel start relaxed.", "Band gap (optB88-vdW): none, so it is a metal. The density of states at the Fermi level, averaged over about 0.1 eV, is 0.31 per eV per atom."]}, "run_times": {"this_calculation": ["VASP, optB88-vdW single point, 7 runs (spin-polarised): from 31 s (4 atoms, 54 k-points, light settings) to 4.5 min (8 atoms, 9×9×9 k-mesh) on 16 vCPUs, summing to 16 min.", "The learned potential PET-OMat, finite-difference Hessian to precondition DFT's relaxation, 2 runs (4 atoms): 9 to 11 s each on 4 vCPUs (AMD EPYC).", "VASP, optB88-vdW relaxation, 2 runs (4 atoms, spin-polarised, 3 steps): 82 s (256 k-points) and 5.0 min (1,458 k-points) on 16 vCPUs (AMD EPYC).", "VASP, optB88-vdW single point with band energies (8 atoms, 9×9×9 k-mesh, bands at 47 k-points, spin-polarised): 5.5 min on 16 vCPUs (Intel Xeon).", "Together these used 7.6 vCPU-hours."]}}